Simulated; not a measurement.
{"material": "amorphous B₇₈N₂₂ at 2.123 g/cm³", "family": "covalent amorphous films", "design": {"base": "B", "second": "N", "second_percent": 22, "third": null, "third_percent": 0, "fourth": null, "fourth_percent": 0, "packing": 73}, "nominal_atomic_percent": {"B": 78.0, "N": 22.0}, "method": "Learned potentials (NEPs) cooled 6 melts of about 100 atoms (starting temperature 3200 to 3700 K) at 7.2 to 32 K/ps, at the design's density. Of several coolings of each, the amorphous one of lowest energy was annealed by the learned potential PET-MAD. The amorphous ones were 4 from NEP89. r²SCAN+rVV10 then relaxed each glass's atoms at 0 K. Springs hindered gas molecules from forming while it was hot, and where there is Si they also hinder any O from bonding to C or H. The density is an input. So fast a quench leaves far more dangling bonds than a real film has, and the composition may really crystallise or unmix. VASP then calculated the cells in r²SCAN+rVV10 at one k-point, without spin. A cell counts as relaxed if no force is over 0.15 eV/Å. A learned potential proposes how the ions follow a strain or a field, and directions in which it slides are pinned. That can leave one cell's modulus a fifth too high. The moduli are Voigt's averages, an upper bound. Neighbours are counted within 0.4 Å of the sum of their covalent radii but not across four-membered rings, and their means are over the atoms other than hydrogen. The mean bond length averages each kind of bond's median, and leaves out bonds to hydrogen. The formation energy is from the elements' crystals and molecules, whose runs had their own cutoff and k-meshes, with no correction. The electrons' responses are plain r²SCAN's. The spectrum is of independent electrons on a finer mesh, with the empty bands raised by HSE06's shift. The index is at 633 nm, from ε∞ in a finite field, with that spectrum's dispersion. A defect's absorption can pull a cell's index below √ε∞.", "check_against_measurements": {"summary": "Against measurements on deposited films, at their measured densities, this method's mean error, and its root-mean-square error in a change, were: Young's modulus 15% high and 31% (9 cases, and 4 with no value); index 31% high and 76% (10 cases, and 7 with no value); dielectric constant κ 4% low and 23% (13 cases, and 1 with no value). Over amorphous materials of all sorts, they were 1% high and 2% for 50 bond lengths, and 1% high and 13% for 53 coordination numbers. The index did no better than predicting no change. No formation energy or thermal conductivity was compared.", "properties": {"Young's modulus": {"bar": "missed, with an error in a change of 31%, against a bar of 22% and 143% for predicting no change", "least_change_taken_as_resolved": "37%"}, "dielectric constant κ": {"bar": "missed, with an error in a change of 23%, against a bar of 15% and 40% for predicting no change", "least_change_taken_as_resolved": "27%"}, "mean bond length": {"bar": "missed, with an error in a change of 2.7% among films, against a bar of 2% and 22% for predicting no change", "least_change_taken_as_resolved": "4%"}, "mean coordination number": {"bar": "missed, with an error in a change of 13% (15% among films), against a bar of 10% and 69% for predicting no change", "least_change_taken_as_resolved": "17%"}}, "failed": {"refractive index": "an error in a change of 76%, against a bar of 3.5% and 18% for predicting no change"}}, "density_g_per_cm3": {"mean": 2.123, "standard_error": 0.0, "cells": 4}, "youngs_modulus_gpa": {"mean": 224.264, "standard_error": 9.959, "cells": 4}, "mean_coordination": {"mean": 4.435, "standard_error": 0.015, "cells": 4}, "mean_bond_length_angstrom": {"mean": 1.687, "standard_error": 0.004, "cells": 4}, "formation_energy_ev_per_atom": {"mean": -0.206, "standard_error": 0.004, "cells": 4}, "pressure_gpa": {"mean": -3.669, "standard_error": 0.936, "cells": 4}, "reuss_lower_bound_on_youngs_modulus_gpa": 193.798, "neighbours": {"B": {"B": {"number": 3.917, "median_distance_angstrom": 1.789}, "N": {"number": 0.885, "median_distance_angstrom": 1.463}}, "N": {"B": {"number": 3.136, "median_distance_angstrom": 1.463}}}, "notes_on_the_results": {"remarks": ["2 of the 6 melts ended with crystallites or stacked layers, and are left out.", "Cell 1 gave no response to a field. Its ε∞ was very uneven or far too large, as a level in the gap can make it, and is left out.", "Cell 4 gave no response to a field. The electrons didn't reach self-consistency.", "HSE06's highest filled and lowest empty levels at Γ, which may be a defect's, lie 0.46, 0.87 eV apart in the cells. It puts the six levels on each side of the gap 0.53 eV further apart, on average, than r²SCAN does."]}, "run_times": ["melt and quenches on learned NEPs in LAMMPS, and an anneal on PET-MAD-S 1.6, 6 runs (100 atoms): 4,290 to 4,511 s each on 4 vCPUs (AMD EPYC).", "r²SCAN+rVV10 relaxation in VASP, 4 runs (100 atoms): 388 to 701 s each on 16 vCPUs (AMD EPYC, Intel Xeon).", "r²SCAN response to a field in VASP (100 atoms): 1,199 s on 16 vCPUs (Intel Xeon).", "r²SCAN+rVV10 force constants in VASP (100 atoms): 325 s on 16 vCPUs (AMD EPYC).", "r²SCAN+rVV10 elastic constants in VASP, 4 runs (100 atoms): 921 to 1,024 s each on 16 vCPUs (AMD EPYC).", "HSE06 levels in VASP, 2 runs (100 atoms): 46 to 67 s each on 16 vCPUs (AMD EPYC, Intel Xeon).", "r²SCAN optical spectrum in VASP, 2 runs (100 atoms): 214 to 230 s each on 16 vCPUs (AMD EPYC).", "r²SCAN response to a field in VASP, with no result: 2,158 s on 16 vCPUs (AMD EPYC)."]}